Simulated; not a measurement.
{"formula": "RhF4", "space_group": "P2_1/c", "property": "magnetic ordering temperature, exchange couplings and magnons", "method": {"name": "r²SCAN+rVV10 fit to collinear orders' energies, with a classical Monte Carlo", "program": "The DFT code and UppASD 6.0.2", "known_error": "On insulators in our tests, it came within a quarter of the measured ordering temperature for 8 of 17, and was mostly too high."}, "notes": ["These values belong to the calculated collinear order, which may well not be the real one, and another order would have others.", "The couplings are from the energies of collinear orders, with the relaxed crystal held. 21 runs were made, in cells of up to 20 atoms. The k-meshes have 80 to 160 points.", "The magnons are from linear spin-wave theory without anisotropy.", "The Curie–Weiss temperature is much rougher than an ordering temperature, and can have the wrong sign where couplings compete.", "A coupling's neighbours are the number of such pairs that an atom of its first site has, on average.", "With the same couplings, quantum spins S would have mean-field and Curie–Weiss temperatures (S + 1)/S times as large as these classical ones.", "The remaining notes are on the crystal's structure and ground state.", "Without a U, the gap in r²SCAN+rVV10 of a compound with moments on an open d shell can be several times too narrow.", "r²SCAN+rVV10 can choose the wrong magnetic order, or give one to a crystal that really has none."], "caution": "The crystal's structure or ground state is in some doubt; see the notes after the results.", "structure": {"cell": {"a": 5.455, "b": 4.623, "c": 5.436, "beta": 118.87}, "sites": [["Rh", "2a", 0, 0, 0], ["F", "4e", 0.1716, 0.238, 0.3449], ["F", "4e", 0.3153, 0.7332, 0.6435]], "relaxed_in": "r²SCAN+rVV10", "starting_structure": "a calculated one from the Alexandria database"}, "values": {"neel_temperature_K": 15, "mean_field_temperature_K": 20, "curie_weiss_temperature_K": 7.5, "model_keeps_the_order": true, "magnon_bandwidth_meV": 15, "fastest_magnon_speed_km_per_s": 2.9, "slowest_magnon_speed_km_per_s": 2.0, "mean_spins_with_what_they_induce_μB": {"Rh": 1.0}, "chief_couplings": [{"pair": "Rh–Rh", "distance_Å": 3.57, "neighbours": 4, "spins": "parallel", "J_meV": 0.76}, {"pair": "Rh–Rh", "distance_Å": 4.62, "neighbours": 2, "spins": "parallel", "J_meV": -0.07}, {"pair": "Rh–Rh", "distance_Å": 5.31, "neighbours": 4, "spins": "opposed", "J_meV": -0.1}, {"pair": "Rh–Rh", "distance_Å": 5.44, "neighbours": 2, "spins": "parallel", "J_meV": 0.02}, {"pair": "Rh–Rh", "distance_Å": 5.46, "neighbours": 2, "spins": "opposed", "J_meV": -0.55}, {"pair": "Rh–Rh", "distance_Å": 5.54, "neighbours": 2, "spins": "opposed", "J_meV": -0.04}, {"pair": "Rh–Rh", "distance_Å": 7.14, "neighbours": 2, "spins": "parallel", "J_meV": 0.29}, {"pair": "Rh–Rh", "distance_Å": 7.14, "neighbours": 2, "spins": "opposed", "J_meV": -0.02}, {"pair": "Rh–Rh", "distance_Å": 7.21, "neighbours": 2, "spins": "opposed", "J_meV": 0.02}]}, "ground_state": {"method": "r²SCAN+rVV10", "program": "dft", "energy_above_hull_meV_per_atom": 40, "magnetic_order": "antiferromagnetic"}, "notes_on_the_results": {"notes": ["They are fitted to E = −Σ J e·e over pairs of unit vectors, so a positive J favours parallel spins. There are 9 couplings, out to 7.2 Å, which take in those of longer bonds. The fit has no separate term for 3 bonds within that reach, the shortest at 7.14 Å, so their couplings are either missing or taken in by others. The fit misses the energies by 0.01 meV per spin, where those energies span 4.3 meV per spin.", "All of one atom's couplings add up to: Rh +5.13 meV. In such a sum each counts as positive where it favours this order. In the model, parallel spins lie 1.6 meV per spin above this order, with the structure held.", "In the model this order is stable against every small turn, so no spiral, canting or other order lies lower.", "The remaining notes are on the crystal's structure and ground state.", "The crystal lies 40 meV per atom above another structure of this formula, one built by analogy with a form of IrF₄, in space group Fdd2.", "The ground state leaves out spin–orbit coupling, which is strong on Rh, and can change or remove the moments, and with them the order and any gap."]}, "run_times": {"this_property": ["r²SCAN+rVV10 single point, 20 runs (spin-polarised): from 9 s (20 atoms, 80 k-points) to 22 s (20 atoms, 90 k-points) on 16 vCPUs (AMD EPYC), summing to 4.3 min.", "r²SCAN+rVV10 single point (10 atoms, 160 k-points, spin-polarised): 18 s on 4 vCPUs (AMD EPYC).", "UppASD, classical Heisenberg Monte Carlo temperature scan with the model's ground state and spin waves (4 spins and 44 couplings per cell, supercells of some thousands of spins): 23 s on 16 vCPUs (AMD EPYC).", "Together these used 77 vCPU-minutes."]}}